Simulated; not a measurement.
{"formula": "Ba3(BO3)P", "space_group": "P6_3/mmc", "property": "dielectric response", "method": {"name": "r²SCAN perturbation theory, at 0 K", "program": "dft", "known_error": "In our tests against measurements, in r²SCAN, electronic permittivities of main-group and closed-shell compounds were typically 4% too high (65 crystals), and static ones under 20 were 4% off (85, mostly measured at room temperature)."}, "notes": ["The indices and the reflectance, at normal incidence, hold well below the gap and above the vibrations, and the polarisability is by Clausius and Mossotti's relation. A single permittivity is a mean over directions, and the single index and the reflectance follow from the mean electronic permittivity. The principal indices are listed lowest first, and the birefringence is their spread.", "Tensors have x along a and y in the plane of a and b, and a Born tensor is that of the atom at its site's listed position, with a row for each direction of the field. An element's sites are numbered in the structure's order.", "The listed frequencies are harmonic, at Γ and transverse, with each degenerate set given once. Stability away from Γ wasn't calculated.", "The remaining notes are on the crystal's structure and ground state.", "The gap in r²SCAN is typically 20 to 30% too narrow, by our tests."], "values": {"static_permittivity": 14.8, "electronic_permittivity": 4.7, "ionic_permittivity": 10.1, "refractive_index": 2.17, "principal_refractive_indices": [2.15, 2.175, 2.175], "birefringence": 0.025, "reflectance_below_the_gap": 0.136, "electronic_polarisability_Å3_per_formula_unit": 23.6, "static_permittivity_tensor": [[14.5, 0, 0], [0, 14.5, 0], [0, 0, 15.4]], "electronic_permittivity_tensor": [[4.73, 0, 0], [0, 4.73, 0], [0, 0, 4.62]], "born_charges_e": [{"site": "Ba1", "mean": 2.63, "tensor": [[2.56, 0, 0], [0, 2.56, 0], [0, 0, 2.76]]}, {"site": "Ba2", "mean": 2.5, "tensor": [[2.48, 0, 0], [0, 2.48, 0], [0, 0, 2.55]]}, {"site": "B", "mean": 2.35, "tensor": [[3.32, 0, 0], [0, 3.32, 0], [0, 0, 0.43]]}, {"site": "P", "mean": -3.02, "tensor": [[-3.05, 0, 0], [0, -3.05, 0], [0, 0, -2.97]]}, {"site": "O", "mean": -2.32, "tensor": [[-2.23, 0, 0], [0, -2.96, 0], [0, 0, -1.77]]}], "infrared_active_frequencies_cm-1": [86, 104, 139, 147, 203, 214, 575, 733, 1201], "permittivity_that_each_adds": [0.15, 0.45, 4.0, 3.37, 1.81, 0.05, 0.03, 0.03, 0.23], "other_optical_frequencies_cm-1": [47, 58, 61, 81, 93, 108, 110, 127, 129, 177, 185, 203, 219, 219, 230, 260, 575, 743, 907, 907, 1202], "highest_polar_longitudinal_frequency_cm-1": 1246}, "structure": {"cell": {"a": 5.515, "c": 13.621}, "sites": [["Ba", "2b", 0, 0, 0.25], ["Ba", "4f", "1/3", "2/3", 0.599], ["B", "2c", "1/3", "2/3", 0.25], ["P", "2a", 0, 0, 0], ["O", "6h", 0.4786, 0.9572, 0.25]], "relaxed_in": "r²SCAN", "starting_structure": "a measured one from the Crystallography Open Database"}, "ground_state": {"method": "r²SCAN", "program": "dft", "energy_above_hull_meV_per_atom": 0, "magnetic_order": "none"}, "notes_on_the_results": {"notes": ["Of the 10.1 that the ions add to the mean permittivity, 4.00 comes from the vibration at 139 cm⁻¹ (kinetic energy 93% P), 3.37 from that at 147 cm⁻¹ (51% P, 25% O and 17% Ba) and 1.81 from that at 203 cm⁻¹ (68% O, 19% Ba and 13% B). The lowest vibration that adds 0.1 or more is at 86 cm⁻¹ (99% Ba), and adds 0.15. The polar vibrations' mean frequency, weighted by what each adds and taken over inverse squares, is 147 cm⁻¹.", "The lowest optical vibration's kinetic energy is 86% Ba and 11% O, and the highest one's 76% B and 24% O.", "The structure's symmetry forbids piezoelectricity."]}, "run_times": {"this_property": ["r²SCAN DFPT Γ-point phonons, permittivity and Born charges with their ground state (16 atoms, 50 k-points, 256-point k-mesh for the field's response in a reduced basis): 2.7 min on 16 vCPUs (AMD EPYC)."]}}